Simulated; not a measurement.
{"formula": "Co3OF5", "space_group": "Pm", "property": "orbital make-up of the electronic states", "method": {"name": "r²SCAN+U (U = 2.3 eV on Co), with Löwdin's projections of the states", "program": "our DFT code", "known_error": "In our tests on eleven compounds of Cr to Ni, VASP's U, which acts on other orbitals than our DFT code's, gave the d states 1 to 9 points more of the valence edge, in one made the lowest empty state another band's, and moved the d states' centre up by up to 0.4 eV and the anion's p down by up to 0.6 in the five where those were compared, while another choice of orbitals often changes a share by 10 to 60% of itself."}, "notes": ["Our DFT code projects the states on free atoms' orbitals, made orthogonal by Löwdin's method, and our own script averages over energy, so counts and shares are approximate.", "A shell's centre is the mean energy of the middle 80% of its filled states, over all its element's atoms, and its marks are the means around their 10% and 90% points. Its count includes its share of the bonds, so a formally empty shell has one too.", "What a shell has below the lowest energy that is counted, as in the 2s bands of N, O and F, is left out, so its count can be short.", "Energies are from the valence-band top, and states are counted down to −12 eV. A shell may have gaps between its marks, so its centre is a mean and needn't be a level. Weight in a distant band can pull a mark far out, and the centre too.", "The U lowers the filled states of the shell that it acts on and raises the empty ones, so these figures depend on its size.", "The shares of the highest filled and the lowest empty state are means over any states that are degenerate with them. Those within 0.3 eV can differ, since a flatter band nearby can outweigh that state.", "The rest of the states lies in shells that aren't named, such as most elements' outer s, or in no orbital, as between the atoms. Most metals' empty p shells aren't projected on, so their neighbours' counts and shares take in part of that weight.", "The remaining notes are on the crystal's structure and ground state.", "In our tests on five chlorides and bromides, the gap in r²SCAN with a U was up to 1.5 eV too narrow. We have tested no fluoride, whose gap may be several eV too narrow.", "r²SCAN+U can choose the wrong magnetic order, or give one to a crystal that really has none."], "caution": "The crystal's structure or ground state is in some doubt; see the notes after the results.", "structure": {"cell": {"a": 6.542, "b": 3.142, "c": 10.365, "beta": 108.3}, "sites": [["Co", "1a", 0, 0, 0], ["Co", "1a", 0.3035, 0, 0.6453], ["Co", "1a", 0.6388, 0, 0.3224], ["Co", "1b", 0.1485, 0.5, 0.3432], ["Co", "1b", 0.4559, 0.5, 0.9868], ["Co", "1b", 0.8115, 0.5, 0.6624], ["O", "1a", 0.264, 0, 0.9943], ["O", "1b", 0.2377, 0.5, 0.5192], ["F", "1a", 0.0099, 0, 0.6679], ["F", "1a", 0.3289, 0, 0.3168], ["F", "1a", 0.6147, 0, 0.657], ["F", "1a", 0.6867, 0, 0.9958], ["F", "1a", 0.9442, 0, 0.3207], ["F", "1b", 0.0377, 0.5, 0.1356], ["F", "1b", 0.3799, 0.5, 0.784], ["F", "1b", 0.5752, 0.5, 0.1928], ["F", "1b", 0.7088, 0.5, 0.4558], ["F", "1b", 0.9018, 0.5, 0.8695]], "relaxed_in": "r²SCAN+U (U = 2.3 eV on Co)", "starting_structure": "a calculated one from the Materials Project"}, "values": {"filled_shells": {"Co 3d": {"electrons_per_atom": 7.0, "centre_eV": -3.13, "lower_mark_eV": -6.6, "upper_mark_eV": -0.5}, "O 2p": {"electrons_per_atom": 5.0, "centre_eV": -2.96, "lower_mark_eV": -6.0, "upper_mark_eV": -0.9}, "F 2p": {"electrons_per_atom": 5.7, "centre_eV": -4.64, "lower_mark_eV": -6.6, "upper_mark_eV": -2.5}}, "shares_within_0.3_eV_of_the_valence_band_top_percent": {"Co 3d": 77, "O 2p": 15, "F 2p": 8, "the rest": 1}, "shares_within_0.3_eV_of_the_conduction_band_bottom_percent": {"Co 3d": 77, "O 2p": 15, "F 2p": 5, "the rest": 3}, "shares_of_the_highest_filled_state_percent": {"Co 3d": 68, "O 2p": 25, "F 2p": 6}, "shares_of_the_lowest_empty_state_percent": {"Co 3d": 79, "O 2p": 11, "F 2p": 6, "the rest": 3}}, "ground_state": {"method": "r²SCAN+U", "program": "our DFT code", "energy_above_hull_meV_per_atom": 51, "magnetic_order": "ferrimagnetic"}, "notes_on_the_results": {"notes": ["The remaining notes are on the crystal's structure and ground state.", "Another structure of this formula, one from the Materials Project in space group Pmn2_1, lies 8 meV per atom below the crystal.", "Its opposed Co moments are equal, as in an antiferromagnet, and it counts as ferrimagnetic only because no symmetry relates their sites.", "Against the structure on which the magnetic orders were first compared, the lowest one's relaxation strains the crystal by up to 1.0% and shifts atoms by up to 0.09 Å.", "The electrons with a U may settle in several states, and this is the lowest that a search found in this cell."]}, "run_times": {"this_property": ["Our DFT code, r²SCAN+U single point with density of states (18 atoms, 135 k-points, 972-point k-mesh for the density of states, spin-polarised): 3.7 min on 16 vCPUs (Intel Xeon)."]}}